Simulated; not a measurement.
{"formula": "PdS", "space_group": "P4_2/m", "property": "relaxed structure and ground state", "method": {"name": "BLYP", "program": "dft", "in_general": "The crystal is relaxed with density functional theory in a plane-wave PAW code, using BLYP, a GGA functional, with spin. DFT starts from a learned potential's guess (PET-MAD or PET-OMat) where that lies near the starting structure, and from the starting structure too where the guess goes far. A few collinear magnetic orders are tried wherever a moment survives, and the relaxation keeps the starting symmetry unless such an order lowers it. All this is at 0 K, for perfectly ordered crystals, without zero-point energy, spin–orbit coupling, a Hubbard U or long-range dispersion forces."}, "values": {"volume_Å3_per_atom": 18.89, "density_g_per_cm3": 6.09, "formation_energy_eV_per_atom": -0.353, "band_gap_eV": 0.0, "magnetic_order": "none"}, "structure": {"cell": {"a": 6.665, "c": 6.804}, "sites": [["Pd", "2c", 0, 0.5, 0], ["Pd", "2e", 0, 0, 0.25], ["Pd", "4j", 0.4674, 0.257, 0], ["S", "8k", 0.1919, 0.3087, 0.2273]], "relaxed_in": "BLYP", "starting_structure": "a measured one from the Crystallography Open Database", "before_relaxation": {"space_group": "P4_2/m", "cell": {"a": 6.429, "c": 6.611}, "sites": [["Pd", "2c", 0, 0.5, 0], ["Pd", "2e", 0, 0, 0.25], ["Pd", "4j", 0.4678, 0.2571, 0], ["S", "8k", 0.1936, 0.3075, 0.229]]}}, "measured": ["Measured at an unlisted temperature: a = 6.429 Å and c = 6.611 Å (Brese et al., Acta Crystallographica C, 1985; COD 9013399). The relaxed volume is 10.6% larger. In the measured cell, the relaxed fractional coordinates put every atom within 0.02 Å of its measured place."], "notes_on_the_results": {"notes": ["Relaxed PdS: space group P4_2/m, 16 atoms in the primitive cell, 18.89 Å³ per atom, 6.09 g/cm³", "Neighbours: Pd1 has 4 S at 2.38 Å [PdS₄ square, angles 81 to 99°]. Pd2 has 4 S at 2.43 Å [PdS₄ square]. Pd3 has 4 S (2 at 2.42 and 2 at 2.43 Å) [PdS₄ square, angles 79 to 100°]. S has 4 Pd (1 at 2.38, 1 at 2.42 and 2 at 2.43 Å). The shortest Pd–Pd distance is 3.27 Å.", "Formation energy: −0.353 eV per atom, from fcc Pd (space group Fm-3m, ferromagnetic in BLYP, unlike the real metal) and orthorhombic S₈ (space group Fddd).", "Magnetism: no moments. No lower state came from starting with parallel spins.", "Band gap (BLYP): none, or under 0.05 eV, as the valence and conduction bands touch or nearly do. They are at most 0.01 eV apart, and the search goes no further. The density of states at the Fermi level, averaged over about 0.1 eV, is 0.04 per eV per atom."]}, "run_times": {"this_calculation": ["BLYP single point, 5 runs (16 atoms): from 6 s (108 k-points, light settings) to 15 s (288 k-points) on 4 vCPUs (AMD EPYC), summing to 52 s.", "BLYP relaxation (16 atoms, 128 k-points, 5 steps): 13 s on 16 vCPUs (Intel Xeon).", "BLYP single point with band energies, 2 runs (16 atoms, 144 k-points): 13 s (bands at 124 k-points) and 22 s (bands at 361 k-points) on 16 vCPUs (Intel Xeon).", "BLYP single point with band energies (16 atoms, 144 k-points, bands at 6 k-points): 9 s on 4 vCPUs (AMD EPYC).", "Together these used 17 vCPU-minutes."]}}